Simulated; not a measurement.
{"formula": "NiHfF6", "space_group": "R-3", "property": "electric field gradients and quadrupole couplings", "method": {"name": "r²SCAN+U (U = 2.4 eV on Ni)", "program": "our DFT code", "known_error": "In our tests on 74 crystals, none a known magnet or with a U, 83 quadrupole couplings lay typically 10% from the measured ones, but small ones can be far off, and in four salts with nearly degenerate d orbitals Fe's Mössbauer splittings were mostly 1.6 to 3 times too large."}, "notes": ["The gradients are for atoms at rest. Vzz is the tensor's principal value of largest size. A coupling is the size of eQVzz/h, for the isotope's tabulated quadrupole moment Q (Stone, IAEA, INDC(NDS)-0833, 2021).", "Spin–orbit coupling is left out, which can move the gradients at and beside Hf. In our tests it moved some heavy elements' by next to nothing, and Bi's in Bi₂Se₃ by over half.", "The gradient at Ni is less sure than the known error says. In our repeats of gradients over 0.3 × 10²¹ V/m² that passed our other checks, our DFT code's and VASP's sizes differed by over a quarter at 17 of 48 sites of Ni and 12 of 44 of Ir, against 4% of all others.", "The gradients are those of the magnetic state, whose order, uneven filling of the orbitals or slight distortion can give a site a gradient or an asymmetry that the structure's symmetry forbids. Where it makes a site's atoms differ, the largest is given. An NQR line leaves out the hyperfine field of that order, which would split it.", "The remaining notes are on the crystal's structure and ground state.", "In our tests on five chlorides and bromides, the gap in r²SCAN with a U was up to 1.5 eV too narrow. We have tested no fluoride, whose gap may be several eV too narrow.", "r²SCAN+U can choose the wrong magnetic order, or give one to a crystal that really has none."], "values": {"sites": {"Ni": {"Vzz_1e21_V_per_m2": -0.061, "asymmetry": 0.02, "isotope": "61Ni", "quadrupole_coupling_size_MHz": 0.238, "highest_NQR_line_MHz": 0.119}, "Hf": {"Vzz_1e21_V_per_m2": -1.57, "asymmetry": 0.01, "Vzz_axis": "along c", "isotope": "177Hf", "quadrupole_coupling_size_MHz": 128, "highest_NQR_line_MHz": 27.4}, "F": {"Vzz_1e21_V_per_m2": 7.85, "asymmetry": 0.14}}}, "structure": {"cell": {"a": 5.307, "c": 13.925}, "sites": [["Ni", "3a", 0, 0, 0], ["Hf", "3b", 0, 0, 0.5], ["F", "18f", -0.0011, 0.3951, 0.2498]], "relaxed_in": "r²SCAN+U (U = 2.4 eV on Ni)", "starting_structure": "a calculated one, made by putting other elements into a structure from the Materials Project or the Crystallography Open Database and relaxing it with the learned potential PET-OMat"}, "ground_state": {"method": "r²SCAN+U", "program": "our DFT code", "energy_above_hull_meV_per_atom": 13, "magnetic_order": "antiferromagnetic"}, "run_times": {"this_property": ["Our DFT code, r²SCAN+U single point with electric field gradients (16 atoms, 256 k-points, spin-polarised): 43 s on 16 vCPUs (AMD EPYC)."]}}